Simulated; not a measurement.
{"formula": "YAgSi", "space_group": "P2_1/m", "property": "band gap", "method": {"name": "HSE06, without phonons or spin–orbit coupling", "program": "dft", "known_error": "In our tests HSE06 closed several narrow gaps, of up to 0.3 eV, and an optical one of 0.75 eV. A zero can also be false where the real crystal has a lower symmetry."}, "structure": {"cell": {"a": 7.074, "b": 4.216, "c": 12.063, "beta": 90.36}, "sites": [["Y", "2e", 0.0222, 0.25, 0.2055], ["Y", "2e", 0.5219, 0.25, 0.1247], ["Y", "2e", 0.6609, 0.25, 0.4202], ["Ag", "2e", 0.005, 0.25, 0.5888], ["Ag", "2e", 0.1482, 0.25, 0.9589], ["Ag", "2e", 0.6409, 0.25, 0.705], ["Si", "2e", 0.2477, 0.25, 0.4118], ["Si", "2e", 0.2657, 0.25, 0.7497], ["Si", "2e", 0.7591, 0.25, 0.9205]], "relaxed_in": "r²SCAN", "starting_structure": "a calculated one from the Alexandria database"}, "values": {"band_gap_eV": 0.0}, "ground_state": {"method": "r²SCAN", "program": "dft", "energy_above_hull_meV_per_atom": 0, "band_gap_eV": 0.0, "magnetic_order": "none"}, "notes_on_the_results": {"notes": ["The valence and conduction bands overlap, by at least 0.27 eV."]}, "run_times": {"this_property": ["HSE06 single point with band energies (18 atoms, 48 k-points, bands at 6 k-points): 32 s on 32 vCPUs (Intel Xeon)."]}}